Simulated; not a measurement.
{"material": "amorphous SiO₂/largely crystalline HfO₂ with an oxide layer of 75% Ba and 25% Ca", "family": "dipole layers between amorphous silica and largely crystalline hafnia", "design": {"dopant": "Ca", "codopant": "Ba", "share": 75}, "added_cations_1e14_per_cm2": {"Ba": 5.44, "Ca": 1.81}, "method": "Learned potentials made this structure. NEP89 quenched the two films, and PET-MAD relaxed them, and then, with every mass set to 25 u, melted the middle of the stack at 5000 K, held it at 3200 K for 4.5 ps, cooled it to 1400 K in 9 ps and then to 100 K, and relaxed it. r²SCAN at 500 eV (PAW, Γ point, dipole correction) then relaxed it for up to 12 steps, towards 0.12 eV/Å. Atoms tagged 0 stayed where the potentials put them, and those tagged 2 moved as one body. The undoped stacks' and crystalline oxides' values were calculated beforehand in the DFT code, with the same PAW files. A threshold shift is the vacuum step of a blank, which is the same stack with a layer of HfO₂, less this stack's.", "check_against_measurements": "This method missed its check: for six elements, differences between mean shifts were 0.32 V off, where 0.25 was allowed and predicting no change gives 0.44. That supports a large change's direction, and not its size. The other quantities are unchecked. No measured shift was compared for Ba. No measured shift was compared for Ca.", "limits": "There is no silicon channel, gate metal or fixed charge, and the layer was put at the interface by hand. The potentials have no explicit long-range electrostatics. PET-MAD's energies favour large dipoles more than r²SCAN's do, so it probably exaggerates differences between layers. The slab's free faces can set its gap. The melt's height is fixed by an assumed volume for each oxide, which the added thickness mostly repeats.", "note": "This is one small glass. Its step scatters from glass to glass by 0.6 to 1.2 V, depending on the layer, so only the mean of many is a prediction. A state's shares are as the DFT code divides it among the atoms, and another division would give other shares.", "zero_of_the_shifts": "The blank only adds HfO₂ to HfO₂, which should shift nothing, yet its vacuum step lies 0.26 ± 0.05 V from that of the stack with no layer, for an unknown cause. So the zero of these shifts is unsure by about that much, and those from the blank were mostly more negative than the measured ones.", "threshold_shift_of_all_cells_V": {"mean": -1.33, "standard_error": 0.085, "cells": 128, "mean_from_the_stack_with_no_layer": -1.065}, "r2SCAN": {"vacuum_step_hafnia_less_silica_eV": -1.322, "slab_gap_eV": 4.296, "highest_filled_state_shares": {"Si": 0.02, "O": 0.94, "Hf": 0.02, "Ca": 0.0, "Ba": 0.02}, "lowest_empty_state_shares": {"Si": 0.0, "O": 0.4, "Hf": 0.6, "Ca": 0.0, "Ba": 0.0}, "threshold_shift_V": -0.186, "largest_force_left_eV_per_angstrom": 0.046, "dopants": {"Ba": {"effective_coordination_number": 5.9, "oxygen_bond_angstrom": 2.712, "share_of_its_oxygens_on_Si": 0.65, "share_of_its_oxygens_on_Hf": 0.52}, "Ca": {"effective_coordination_number": 4.19, "oxygen_bond_angstrom": 2.302, "share_of_its_oxygens_on_Si": 0.78, "share_of_its_oxygens_on_Hf": 0.22}}, "Si_O_Si_bridges": 40, "oxygens_on_one_Si": 16, "O_O_bonds": 0}, "structure_from_the_learned_potentials": {"cell_angstrom": [10.5, 10.5, 30.0], "elements": "Si O O O O O O Si O Si O O Si O Si Si O O O O O O O Si O Si Si Si O Si O O Si O Si O O O Si Si O O O O O O Si Si O O O O O O Si Si O O O O O Si Si O O O O Si O Si O Si O Hf Hf O Hf Hf Hf O O Hf Hf O O Hf Hf O Hf O O O O O O O Hf O Hf Hf O O O Hf O O O O O O Hf O O Hf O O O Hf O O O Hf O O O Hf O Hf O O O O O O O Hf Hf O Hf Hf O O O O O O Ca Ba O O Ba Ca Ba Ba O Ba O O Ba O", "tags": "0001010101010001011001101010100111000001011010011110001100101100101111101222212122212212112121222111122122112211111112222221122111212121122121111111111111111111", "positions_angstrom": [[4.192, 7.309, 6.555], [10.113, 2.678, 7.231], [5.676, 0.878, 5.433], [4.808, 4.558, 12.217], [7.445, 2.252, 6.939], [2.925, 10.327, 14.367], [2.158, 2.069, 6.71], [3.875, 9.168, 11.752], [2.629, 6.923, 6.328], [0.617, 6.068, 15.214], [1.363, 6.406, 8.656], [2.526, 5.49, 10.892], [7.486, 5.762, 8.89], [6.693, 7.176, 8.777], [5.198, 10.013, 6.252], [9.032, 0.208, 9.955], [8.448, 8.192, 6.689], [7.63, 5.211, 10.378], [0.115, 8.902, 12.083], [10.499, 6.681, 6.288], [5.989, 3.708, 5.566], [3.871, 3.273, 10.218], [1.826, 8.124, 10.266], [3.377, 1.341, 7.506], [1.674, 2.278, 11.359], [1.363, 6.176, 7.028], [6.901, 9.878, 15.21], [5.959, 2.256, 6.316], [4.849, 10.335, 12.441], [1.162, 3.162, 7.392], [6.44, 9.789, 7.274], [5.515, 7.01, 17.643], [1.486, 6.549, 10.247], [0.153, 10.356, 9.972], [8.837, 1.728, 7.536], [5.156, 6.067, 6.196], [8.263, 9.516, 9.092], [6.666, 4.734, 7.936], [5.213, 7.354, 9.394], [5.345, 7.287, 16.039], [4.788, 8.552, 5.649], [9.64, 1.412, 13.857], [4.86, 5.896, 9.998], [4.737, 2.256, 7.416], [8.545, 0.428, 11.466], [1.644, 3.34, 8.947], [6.424, 5.077, 6.342], [8.327, 0.951, 13.04], [7.822, 10.306, 16.416], [4.225, 2.038, 13.737], [0.535, 7.296, 13.966], [8.926, 6.031, 8.206], [8.643, 1.626, 9.144], [3.774, 10.405, 6.922], [4.34, 0.45, 13.915], [10.177, 7.391, 12.556], [4.245, 7.67, 8.153], [7.83, 5.786, 5.841], [4.87, 8.462, 10.591], [1.404, 4.589, 6.705], [2.546, 10.086, 11.398], [1.122, 9.437, 10.914], [8.938, 6.659, 6.696], [8.978, 0.225, 6.924], [7.609, 10.143, 13.758], [2.813, 1.052, 9.003], [0.23, 6.396, 11.295], [2.438, 2.39, 9.987], [0.126, 4.714, 14.53], [4.007, 4.814, 10.865], [8.708, 6.886, 12.786], [8.029, 9.513, 7.482], [4.323, 9.353, 20.927], [9.601, 1.447, 24.14], [4.353, 9.28, 23.039], [0.855, 7.841, 24.563], [6.102, 1.445, 24.14], [0.677, 2.929, 18.94], [9.601, 6.696, 24.139], [5.442, 6.005, 15.114], [2.603, 8.164, 22.746], [7.851, 9.283, 23.042], [2.603, 6.693, 24.136], [10.172, 9.503, 18.532], [0.849, 5.401, 24.506], [0.852, 4.03, 23.037], [9.498, 5.61, 20.416], [7.847, 5.403, 24.512], [2.541, 10.443, 20.479], [0.843, 9.404, 20.993], [7.853, 2.595, 24.566], [1.121, 1.332, 20.105], [6.103, 2.916, 22.751], [0.875, 2.175, 17.186], [7.854, 7.845, 24.567], [4.352, 7.842, 24.565], [7.851, 4.033, 23.04], [4.525, 6.676, 20.4], [4.274, 8.01, 18.957], [5.98, 0.078, 20.314], [7.882, 9.846, 20.703], [2.602, 2.913, 22.745], [4.35, 2.592, 24.565], [4.586, 2.948, 19.058], [7.847, 0.154, 24.515], [9.59, 0.194, 22.555], [6.131, 4.37, 18.814], [1.417, 8.945, 16.259], [0.855, 2.592, 24.564], [2.598, 0.189, 22.554], [2.708, 5.351, 20.329], [10.474, 6.666, 16.609], [4.374, 4.189, 20.894], [2.479, 8.195, 14.766], [9.295, 1.72, 19.231], [2.619, 9.261, 18.801], [5.72, 9.433, 18.746], [0.853, 9.28, 23.038], [9.601, 8.168, 22.751], [6.098, 0.193, 22.555], [0.849, 0.151, 24.507], [4.352, 4.031, 23.038], [2.599, 5.439, 22.553], [7.834, 4.186, 20.915], [7.733, 6.688, 20.144], [6.102, 6.693, 24.139], [6.096, 5.442, 22.553], [6.211, 5.512, 20.47], [4.0, 1.185, 19.839], [4.043, 8.259, 16.023], [4.353, 0.15, 24.51], [2.523, 6.712, 18.807], [6.103, 8.166, 22.751], [6.419, 1.867, 19.569], [9.59, 5.443, 22.554], [7.867, 3.124, 18.806], [9.792, 0.005, 20.197], [9.602, 2.918, 22.751], [2.602, 1.444, 24.138], [0.97, 7.915, 17.99], [4.352, 5.4, 24.509], [10.391, 7.013, 19.464], [9.599, 4.303, 18.864], [0.859, 4.523, 20.858], [4.447, 2.574, 17.208], [2.233, 6.272, 15.365], [9.409, 1.337, 16.315], [8.01, 8.108, 17.93], [6.572, 8.268, 15.413], [3.548, 8.06, 12.876], [3.001, 0.518, 16.927], [5.39, 2.363, 11.832], [6.2, 6.806, 12.748], [1.555, 2.604, 13.862], [7.884, 2.859, 16.924], [9.213, 4.193, 11.964], [2.607, 3.786, 19.047], [7.33, 2.238, 12.896], [5.889, 3.478, 15.399], [5.453, 0.169, 15.092]]}, "structure_after_r2SCAN": {"cell_angstrom": [10.5, 10.5, 30.0], "elements": "Si O O O O O O Si O Si O O Si O Si Si O O O O O O O Si O Si Si Si O Si O O Si O Si O O O Si Si O O O O O O Si Si O O O O O O Si Si O O O O O Si Si O O O O Si O Si O Si O Hf Hf O Hf Hf Hf O O Hf Hf O O Hf Hf O Hf O O O O O O O Hf O Hf Hf O O O Hf O O O O O O Hf O O Hf O O O Hf O O O Hf O O O Hf O Hf O O O O O O O Hf Hf O Hf Hf O O O O O O Ca Ba O O Ba Ca Ba Ba O Ba O O Ba O", "tags": "0001010101010001011001101010100111000001011010011110001100101100101111101222212122212212112121222111122122112211111112222221122111212121122121111111111111111111", "positions_angstrom": [[4.192, 7.309, 6.555], [10.113, 2.678, 7.231], [5.676, 0.878, 5.433], [4.878, 4.482, 12.161], [7.445, 2.252, 6.939], [3.173, 10.143, 14.26], [2.158, 2.069, 6.71], [3.976, 9.164, 11.674], [2.629, 6.923, 6.328], [0.797, 5.906, 14.964], [1.363, 6.406, 8.656], [2.556, 5.464, 10.888], [7.486, 5.762, 8.89], [6.693, 7.176, 8.777], [5.198, 10.013, 6.252], [9.102, 0.189, 9.907], [8.448, 8.192, 6.689], [7.664, 5.21, 10.376], [0.21, 8.902, 12.031], [10.499, 6.681, 6.288], [5.989, 3.708, 5.566], [3.876, 3.247, 10.191], [1.935, 8.118, 10.245], [3.377, 1.341, 7.506], [1.652, 2.272, 11.345], [1.363, 6.176, 7.028], [7.101, 9.668, 15.063], [5.959, 2.256, 6.316], [5.01, 10.283, 12.33], [1.162, 3.162, 7.392], [6.44, 9.789, 7.274], [5.899, 6.6, 17.33], [1.555, 6.552, 10.228], [0.223, 10.321, 9.885], [8.837, 1.728, 7.536], [5.156, 6.067, 6.196], [8.263, 9.516, 9.092], [6.666, 4.734, 7.936], [5.213, 7.354, 9.394], [5.61, 7.0, 15.773], [4.788, 8.552, 5.649], [9.831, 1.277, 13.773], [4.864, 5.902, 10.005], [4.737, 2.256, 7.416], [8.668, 0.396, 11.416], [1.644, 3.34, 8.947], [6.424, 5.077, 6.342], [8.488, 0.885, 12.984], [8.061, 9.973, 16.275], [4.438, 1.926, 13.685], [0.766, 7.198, 13.804], [8.926, 6.031, 8.206], [8.643, 1.626, 9.144], [3.774, 10.405, 6.922], [4.562, 0.34, 13.829], [10.287, 7.382, 12.488], [4.245, 7.67, 8.153], [7.83, 5.786, 5.841], [4.954, 8.521, 10.497], [1.404, 4.589, 6.705], [2.637, 10.088, 11.365], [1.212, 9.442, 10.863], [8.938, 6.659, 6.696], [8.978, 0.225, 6.924], [7.784, 10.044, 13.633], [2.813, 1.052, 9.003], [0.258, 6.411, 11.2], [2.439, 2.382, 9.986], [0.257, 4.61, 14.211], [4.034, 4.777, 10.852], [8.844, 6.882, 12.814], [8.029, 9.513, 7.482], [4.71, 8.918, 20.586], [10.002, 1.013, 23.798], [4.754, 8.846, 22.697], [1.256, 7.407, 24.221], [6.503, 1.011, 23.798], [1.061, 2.576, 18.623], [10.002, 6.262, 23.797], [5.663, 5.778, 14.778], [3.004, 7.73, 22.404], [8.252, 8.849, 22.7], [3.004, 6.259, 23.794], [10.5, 9.127, 18.236], [1.25, 4.967, 24.164], [1.253, 3.596, 22.695], [9.885, 5.214, 20.092], [8.248, 4.969, 24.17], [2.938, 10.042, 20.163], [1.236, 9.01, 20.659], [8.254, 2.161, 24.224], [1.55, 0.926, 19.71], [6.504, 2.482, 22.409], [1.235, 1.907, 16.829], [8.255, 7.411, 24.225], [4.753, 7.408, 24.223], [8.252, 3.599, 22.698], [4.911, 6.251, 20.04], [4.63, 7.61, 18.617], [6.369, -0.341, 19.968], [8.275, 9.442, 20.369], [3.004, 2.479, 22.403], [4.751, 2.158, 24.223], [5.01, 2.542, 18.771], [8.248, -0.28, 24.173], [9.991, -0.24, 22.213], [6.534, 3.969, 18.476], [1.648, 8.733, 16.047], [1.256, 2.158, 24.222], [2.999, -0.245, 22.212], [3.099, 4.941, 19.987], [10.651, 6.441, 16.375], [4.778, 3.776, 20.564], [2.726, 7.98, 14.601], [9.715, 1.344, 18.91], [2.973, 8.856, 18.503], [6.088, 9.025, 18.412], [1.254, 8.846, 22.696], [10.002, 7.734, 22.409], [6.499, -0.241, 22.213], [1.25, -0.283, 24.166], [4.753, 3.597, 22.696], [3.0, 5.005, 22.211], [8.227, 3.777, 20.58], [8.123, 6.277, 19.807], [6.504, 6.26, 23.797], [6.497, 5.008, 22.211], [6.601, 5.11, 20.133], [4.421, 0.762, 19.523], [4.268, 7.923, 15.929], [4.754, -0.283, 24.168], [2.884, 6.309, 18.489], [6.504, 7.732, 22.409], [6.833, 1.448, 19.238], [9.991, 5.009, 22.212], [8.268, 2.73, 18.496], [10.176, -0.377, 19.891], [10.003, 2.484, 22.409], [3.004, 1.01, 23.796], [1.321, 7.572, 17.736], [4.753, 4.966, 24.167], [10.801, 6.642, 19.219], [9.987, 3.94, 18.526], [1.245, 4.086, 20.516], [4.804, 2.237, 16.928], [2.414, 6.04, 15.167], [9.767, 0.861, 16.132], [8.372, 7.701, 17.579], [6.749, 8.057, 15.137], [3.698, 7.972, 12.719], [3.324, 0.222, 16.765], [5.54, 2.346, 11.759], [6.4, 6.71, 12.494], [1.763, 2.487, 13.927], [8.292, 2.475, 16.624], [9.465, 4.07, 11.823], [3.009, 3.384, 18.731], [7.497, 2.183, 12.86], [6.278, 3.308, 15.235], [5.664, -0.021, 14.992]]}, "run_times": ["melt and quench of 2 cells with the learned potential PET-MAD, 64 runs (160 atoms): 2,040 to 4,809 s each on 4 vCPUs (AMD EPYC, Intel Xeon).", "r²SCAN relaxation, 128 runs (160 atoms): 93 to 1,182 s each on 16 vCPUs (AMD EPYC, Intel Xeon).", "HSE06 single point, 4 runs (160 atoms): 399 to 710 s each on 16 vCPUs (AMD EPYC, Intel Xeon)."]}